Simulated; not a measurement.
{"formula": "Pd2As2O7", "space_group": "C2/m", "property": "Bader charges", "method": {"name": "r²SCAN, with Bader's analysis of the density", "program": "our DFT code", "known_error": "In our tests on over 100 crystals, our DFT code's and VASP's mean charges of an element differed by 0.01 e in the median, and by about 0.3 e at most, in perchlorates, where our DFT code's match a calculation with all the electrons."}, "notes": ["Sites are numbered by element in the order of the structure's list, and are given only where an element's atoms differ by 0.05 e or more.", "A Bader charge is not an oxidation state: in a salt it's usually smaller, and in an alloy it also counts how the atoms share the space.", "Our own script averages the atoms' charges, and gives any maximum of the density on a bond between two like atoms of a non-metal or metalloid to those atoms."], "caution": "The crystal's structure or ground state is in some doubt; see the notes after the results.", "values": {"mean_charges_e": {"Pd": 1.04, "As": 2.85, "O": -1.11}, "charges_of_unlike_sites_e": {"O1": -1.28, "O2": -1.09, "O3": -1.08}, "mean_basin_volumes_Å3": {"Pd": 19.6, "As": 7.9, "O": 14.4}}, "structure": {"cell": {"a": 8.727, "b": 8.612, "c": 4.568, "beta": 114.94}, "sites": [["Pd", "4g", 0, 0.3167, 0], ["As", "4i", 0.1735, 0, 0.4118], ["O", "2c", 0, 0, 0.5], ["O", "4i", 0.3447, 0, 0.7783], ["O", "8j", 0.1795, 0.1599, 0.2104]], "relaxed_in": "r²SCAN", "starting_structure": "a calculated one from the Alexandria database"}, "ground_state": {"method": "r²SCAN", "program": "our DFT code", "energy_above_hull_meV_per_atom": 105, "magnetic_order": "none"}, "notes_on_the_results": {"notes": ["The remaining notes are on the crystal's structure and ground state.", "Another structure of this formula, one built by analogy with a form of Pd₂P₂O₇, in space group C2/c, lies 52 meV per atom below the crystal.", "In our tests on compounds of Rh, Ir, Pd, Pt or Au with oxygen or a halogen, so narrow a gap in r²SCAN was typically 45 to 65% narrower than HSE06's, which may itself be too wide."]}, "run_times": {"this_property": ["Our DFT code, r²SCAN single point with Bader charges (11 atoms, 288 k-points): 49 s on 4 vCPUs (Intel Xeon)."]}}